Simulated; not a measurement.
{"formula": "Cu3Zn3Ga", "space_group": "Cmmm", "property": "optical response and colour of a metal", "method": {"name": "r²SCAN", "program": "dft", "known_error": "In our tests on 21 metals, its reflectance near 633 nm missed the measured one by 4 percentage points in the median, but by 19 to 28 in copper, TiN and AuAl₂, and in an earlier test by 38 in VN."}, "notes": ["The spectrum is that of independent particles, without local fields or spin–orbit coupling. The free electrons' damping isn't calculated, but taken as 0.1 eV. The transitions between bands are smeared by 0.1 eV, and their lifetimes, which would smooth peaks and dips, are left out.", "A reflectance is a flat surface's at normal incidence, and the colour is that of its mirror reflection in daylight. They and ε are means over polarisations. The film is free-standing and has that mean ε, and the sunlight is AM1.5G. The sphere is far smaller than the wavelength, and a value for a range is a mean over photon energy.", "r²SCAN puts the filled d bands of Cu too high, so any transitions from them begin too low, in a true metal by some tenths of an eV.", "The lowest plasmon is taken as the first energy at which ε₁ rises through zero with an ε₂ under 2, or under 5 if that zero is sharp. The strongest peak of energy loss can lie far higher. Over 8 eV ε₁ often grazes zero, so the plasmon can be many eV wide, and another zero could have counted. Its energy hasn't been tested against measurement."], "structure": {"cell": {"a": 8.294, "b": 8.322, "c": 5.494}, "sites": [["Cu", "4k", 0, 0, 0.256], ["Cu", "8m", 0.25, 0.25, 0.2496], ["Zn", "4g", 0.2651, 0, 0], ["Zn", "4h", 0.2726, 0, 0.5], ["Zn", "4i", 0, 0.2655, 0], ["Ga", "4j", 0, 0.269, 0.5]], "relaxed_in": "r²SCAN", "starting_structure": "a calculated one from the Alexandria database"}, "values": {"unscreened_plasma_energy_of_free_electrons_eV": 7.73, "least_unscreened_plasma_energy_over_polarisations_eV": 7.57, "polarisation_of_plasmon_and_onset": "none, as they are those of the mean ε", "lowest_plasmon_eV": 13.9, "interband_onset_eV": null, "reflectance_percent": {"450 nm": 54, "550 nm": 66, "633 nm": 76, "650 nm": 79}, "permittivity_at_633_nm": {"ε1": -12, "ε2": 7.3}, "interband_ε2": {"0.5 eV": 121, "0.75 eV": 44, "1 eV": 22, "1.25 eV": 11, "1.5 eV": 6.6, "2 eV": 7.0, "3 eV": 12, "5 eV": 5.8}, "plasmonic_quality_−ε1/ε2_at_633_nm": 1.7, "colour_CIELAB": {"L*": 85, "a*": 3, "b*": 11, "C*": 11}, "sunlight_absorbed_by_an_opaque_piece_percent": 20, "daylight_through_a_10_nm_film_percent": 37, "width_of_hyperbolic_range_eV": 0.0, "absorption_of_a_small_sphere_in_water_um2_per_um3": {"400 to 700 nm": 21, "700 to 1350 nm": 1.3}, "mean_interband_ε2_from_800_to_2500_nm": 33}, "ground_state": {"method": "r²SCAN", "program": "dft", "energy_above_hull_meV_per_atom": 57, "magnetic_order": "none"}, "notes_on_the_results": {"notes": ["The free electrons' plasma energy is 7.73 eV (7.6 along a, 7.6 along b and 8.0 along c). With the transitions between bands, the lowest plasmon lies at 13.90 eV, where the mean ε₁ rises through zero and ε₂, with the free electrons' part, is 0.86.", "Up to 8 eV, the mean ε₂ of the transitions between bands has a local peak of 12 at 2.9 eV. It is already over 1 at 0.3 eV, the lowest energy that is looked at, so no onset is given. A clear window, in which it stays under 1 just above the plasmon, is looked for only where the plasmon lies under 5 eV.", "At 633 nm, by axis, ε is −11 + 8.0i along a, −8.6 + 9.6i along b and −18 + 4.4i along c. Depending on the polarisation, it reflects 73% along a, 65% along b and 90% along c, a contrast of 24 points by the unrounded values.", "The absorption of a small sphere of it in water has no strong, clear peak between 0.5 and 5 eV, but rises to 90 μm² per μm³ by 5 eV. The sphere's plasmon needs ε₁ near −3.5 and a small ε₂."]}, "run_times": {"this_property": ["r²SCAN single point with independent-particle optics (14 atoms, 320 k-points, 80-point k-mesh for the optics, 168 bands, k·p interpolation between the k-points): 4.5 min on 4 vCPUs (Intel Xeon)."]}}